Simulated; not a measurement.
{"formula": "ScRh2Ge", "space_group": "P4/mmm", "property": "Bader charges", "method": {"name": "r²SCAN, with Bader's analysis of the density", "program": "our DFT code", "known_error": "In our tests on over 100 crystals, our DFT code's and VASP's mean charges of an element differed by 0.01 e in the median, and by about 0.3 e at most, in perchlorates, where our DFT code's match a calculation with all the electrons."}, "notes": ["A Bader charge is not an oxidation state: in a salt it's usually smaller, and in an alloy it also counts how the atoms share the space.", "Our own script averages the atoms' charges, and gives any maximum of the density on a bond between two like atoms of a non-metal or metalloid to those atoms.", "Electrons between the atoms, as in an electride, count as an atom's unless the density has a maximum there."], "caution": "The crystal's structure or ground state is in some doubt; see the notes after the results.", "structure": {"cell": {"a": 4.144, "c": 3.487}, "sites": [["Sc", "1a", 0, 0, 0], ["Rh", "2e", 0, 0.5, 0.5], ["Ge", "1c", 0.5, 0.5, 0]], "relaxed_in": "r²SCAN", "starting_structure": "a calculated one from the Alexandria database"}, "values": {"mean_charges_e": {"Sc": 1.59, "Rh": -0.78, "Ge": -0.03}, "mean_basin_volumes_Å3": {"Sc": 9.3, "Rh": 17.8, "Ge": 15.0}}, "ground_state": {"method": "r²SCAN", "program": "our DFT code", "energy_above_hull_meV_per_atom": 53, "magnetic_order": "none"}, "notes_on_the_results": {"notes": ["The remaining notes are on the crystal's structure and ground state.", "Another structure of this formula, one from Alexandria in space group I4/mmm, lies 35 meV per atom below the crystal."]}, "run_times": {"this_property": ["Our DFT code, r²SCAN single point with Bader charges (4 atoms, 3,328 k-points): 12 s on 4 vCPUs (AMD EPYC)."]}}